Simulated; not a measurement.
{"formula": "NaMg(SO4)F", "space_group": "C2/c", "property": "Bader charges", "method": {"name": "r²SCAN, with Bader's analysis of the density", "program": "our DFT code", "known_error": "In our tests on over 100 crystals, our DFT code's and VASP's mean charges of an element differed by 0.01 e in the median, and by about 0.3 e at most, in perchlorates, where our DFT code's match a calculation with all the electrons."}, "notes": ["A Bader charge is not an oxidation state: in a salt it's usually smaller, and in an alloy it also counts how the atoms share the space.", "Our own script averages the atoms' charges, and gives any maximum of the density on a bond between two like atoms of a non-metal or metalloid to those atoms.", "The remaining notes are on the crystal's structure and ground state.", "The gap in r²SCAN is typically 20 to 30% too narrow, by our tests."], "structure": {"cell": {"a": 6.633, "b": 8.569, "c": 7.043, "beta": 114.13}, "sites": [["Na", "4e", 0, 0.3305, 0.25], ["Mg", "4a", 0, 0, 0], ["S", "4e", 0, 0.677, 0.25], ["O", "8f", 0.0994, 0.2238, 0.638], ["O", "8f", 0.1697, 0.4252, 0.9015], ["F", "4e", 0, 0.0791, 0.25]], "relaxed_in": "r²SCAN", "starting_structure": "a calculated one from the Materials Project"}, "values": {"mean_charges_e": {"Na": 0.91, "Mg": 1.79, "S": 4.1, "O": -1.48, "F": -0.89}, "mean_basin_volumes_Å3": {"Na": 8.4, "Mg": 4.6, "S": 3.4, "O": 15.3, "F": 13.8}}, "ground_state": {"method": "r²SCAN", "program": "our DFT code", "energy_above_hull_meV_per_atom": 0, "magnetic_order": "none"}, "run_times": {"this_property": ["Our DFT code, r²SCAN single point with Bader charges (16 atoms, 245 k-points): 11 s on 16 vCPUs (AMD EPYC)."]}}